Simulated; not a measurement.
{"formula": "Ca4Ta6O19", "space_group": "I23", "property": "phonon spectrum", "method": {"name": "harmonic phonons by finite displacements in r²SCAN", "program": "The DFT code for the forces and phonopy 4.13 for the dynamical matrices, with our own scripts for the force constants, their interpolation and the sums", "known_error": "In our tests of r²SCAN on insulators without moments, the highest optical frequency at Γ, without any longitudinal shift, was typically 1.3% from the measured one (91 crystals) and the entropy at 298 K 1.2% (62), with nine in ten within about 6 and 4%, but one soft polar mode was 30% too low. Those tests had phonopy's usual interpolation, and not this one, which hasn't been tested against measurement. It's least sure for the softest sound waves, which it can make too stiff or too soft, and so for the displacements, above all in layers, chains or molecules."}, "notes": ["The force constants are from frozen waves at 3 distinct wavevectors, on a superlattice that is at least 16 Å across. One further wave was calculated apart, and the interpolation doesn't use it.", "The LO–TO splitting is from Born charges and ε∞ found by perturbation theory with r²SCAN.", "The sums over the modes are given whether or not the crystal survives to each temperature, and leave out anharmonicity and thermal expansion.", "An instability between the calculated wavevectors could be missed, as could a weak one to a uniform strain.", "The Debye temperature is that of a Debye spectrum with the same mean frequency, and can lie far from the usual one, which rests on the sound waves.", "The values leave out spin–orbit coupling.", "The remaining notes are on the crystal's structure and ground state.", "In a wide-gap oxide of Ti, V, Nb, Ta, Mo or W, the gap in r²SCAN is typically 0 to 15% below the measured edge of absorption, by our tests."], "values": {"has_imaginary_modes": false, "highest_frequency_cm-1": 843, "optical_frequencies_at_gamma_cm-1": [31, 31, 31, 67, 67, 67, 114, 114, 114, 122, 122, 122, 133, 138, 138, 138, 149, 149, 149, 158, 158, 159, 159, 159, 168, 204, 204, 204, 219, 219, 219, 235, 235, 268, 268, 268, 289, 296, 296, 296, 368, 368, 368, 368, 368, 390, 390, 390, 411, 411, 411, 432, 444, 444, 444, 460, 460, 466, 466, 466, 471, 471, 471, 547, 547, 547, 557, 567, 567, 567, 591, 591, 591, 601, 601, 607, 607, 607, 649, 818, 818, 818, 826, 826], "frequencies_at_zone_boundary_cm-1": {"H": [19, 19, 19, 45, 45, 45, 74, 74, 74, 101, 101, 101, 115, 115, 115, 145, 145, 145, 159, 159, 167, 167, 167, 194, 194, 194, 200, 200, 200, 201, 201, 250, 250, 251, 253, 253, 253, 270, 270, 270, 290, 294, 294, 294, 348, 348, 348, 371, 371, 371, 416, 423, 423, 423, 429, 429, 429, 447, 447, 459, 459, 459, 484, 499, 499, 499, 553, 553, 553, 570, 570, 570, 588, 588, 588, 604, 604, 604, 607, 607, 632, 773, 773, 821, 821, 821, 843], "N": [27, 28, 55, 62, 67, 71, 80, 89, 90, 99, 105, 106, 121, 122, 123, 133, 133, 140, 142, 148, 150, 156, 169, 176, 180, 180, 190, 196, 196, 203, 205, 211, 212, 232, 242, 257, 269, 278, 285, 288, 297, 312, 316, 334, 341, 363, 369, 380, 385, 390, 400, 410, 413, 428, 436, 439, 443, 448, 457, 458, 468, 475, 483, 484, 509, 513, 518, 538, 565, 568, 572, 578, 578, 584, 591, 594, 604, 604, 612, 620, 630, 759, 786, 811, 819, 834, 838]}, "dispersion_cm-1": {"(ζ, 0, 0)": {"ζ = 0": [0, 0, 0, 31, 31, 31, 67, 67, 74, 114, 114, 114, 122, 122, 123, 133, 138, 138, 145, 149, 149, 158, 158, 159, 159, 159, 168, 177, 204, 204, 204, 219, 219, 231, 235, 235, 268, 268, 289, 291, 296, 296, 331, 368, 368, 368, 368, 380, 390, 390, 391, 411, 411, 432, 439, 444, 444, 448, 460, 460, 466, 466, 471, 471, 471, 545, 547, 547, 557, 567, 567, 567, 578, 591, 591, 592, 601, 601, 607, 607, 649, 742, 817, 817, 818, 826, 826], "ζ = 1/2*": [21, 24, 29, 33, 65, 70, 80, 80, 85, 95, 106, 109, 114, 120, 125, 127, 138, 147, 148, 155, 156, 166, 173, 178, 179, 180, 186, 186, 194, 197, 213, 215, 224, 234, 236, 242, 265, 282, 284, 290, 295, 301, 316, 339, 353, 358, 365, 371, 383, 384, 402, 404, 423, 429, 433, 436, 437, 449, 453, 454, 465, 469, 482, 485, 505, 520, 528, 544, 561, 567, 567, 578, 582, 585, 594, 596, 602, 605, 606, 613, 638, 755, 789, 820, 820, 828, 840], "ζ = 1": [19, 19, 19, 45, 45, 45, 74, 74, 74, 101, 101, 101, 115, 115, 115, 145, 145, 145, 159, 159, 167, 167, 167, 194, 194, 194, 200, 200, 200, 201, 201, 250, 250, 251, 253, 253, 253, 270, 270, 270, 290, 294, 294, 294, 348, 348, 348, 371, 371, 371, 416, 423, 423, 423, 429, 429, 429, 447, 447, 459, 459, 459, 484, 499, 499, 499, 553, 553, 553, 570, 570, 570, 588, 588, 588, 604, 604, 604, 607, 607, 632, 773, 773, 821, 821, 821, 843]}, "(ζ, ζ, 0)": {"ζ = 0": [0, 0, 0, 31, 31, 31, 67, 67, 74, 114, 114, 114, 122, 122, 123, 133, 138, 138, 145, 149, 149, 158, 158, 159, 159, 159, 168, 177, 204, 204, 204, 219, 219, 231, 235, 235, 268, 268, 289, 291, 296, 296, 331, 368, 368, 368, 368, 380, 390, 390, 391, 411, 411, 432, 439, 444, 444, 448, 460, 460, 466, 466, 471, 471, 471, 545, 547, 547, 557, 567, 567, 567, 578, 591, 591, 592, 601, 601, 607, 607, 649, 742, 817, 817, 818, 826, 826], "ζ = 1/4*": [19, 29, 41, 45, 54, 61, 71, 79, 81, 104, 109, 111, 113, 122, 126, 130, 137, 140, 146, 149, 153, 159, 162, 167, 171, 176, 179, 181, 198, 202, 206, 217, 225, 225, 234, 239, 268, 276, 285, 293, 299, 301, 330, 347, 356, 366, 371, 375, 384, 392, 399, 408, 420, 426, 434, 443, 444, 446, 458, 460, 463, 473, 474, 477, 490, 530, 536, 546, 558, 566, 568, 573, 582, 588, 591, 594, 603, 605, 607, 609, 642, 748, 803, 814, 819, 831, 834], "ζ = 1/2": [27, 28, 55, 62, 67, 71, 80, 89, 90, 99, 105, 106, 121, 122, 123, 133, 133, 140, 142, 148, 150, 156, 169, 176, 180, 180, 190, 196, 196, 203, 205, 211, 212, 232, 242, 257, 269, 278, 285, 288, 297, 312, 316, 334, 341, 363, 369, 380, 385, 390, 400, 410, 413, 428, 436, 439, 443, 448, 457, 458, 468, 475, 483, 484, 509, 513, 518, 538, 565, 568, 572, 578, 578, 584, 591, 594, 604, 604, 612, 620, 630, 759, 786, 811, 819, 834, 838]}, "(ζ, ζ, ζ)": {"ζ = 0": [0, 0, 0, 31, 31, 31, 67, 67, 74, 114, 114, 114, 122, 122, 123, 133, 138, 138, 145, 149, 149, 158, 158, 159, 159, 159, 168, 177, 204, 204, 204, 219, 219, 231, 235, 235, 268, 268, 289, 291, 296, 296, 331, 368, 368, 368, 368, 380, 390, 390, 391, 411, 411, 432, 439, 444, 444, 448, 460, 460, 466, 466, 471, 471, 471, 545, 547, 547, 557, 567, 567, 567, 578, 591, 591, 592, 601, 601, 607, 607, 649, 742, 817, 817, 818, 826, 826], "ζ = 1/2*": [57, 57, 57, 65, 68, 72, 72, 72, 83, 114, 114, 114, 118, 121, 135, 135, 135, 146, 146, 146, 160, 170, 170, 170, 175, 185, 189, 189, 189, 213, 213, 213, 216, 216, 216, 232, 274, 283, 301, 301, 301, 324, 326, 326, 326, 373, 373, 373, 390, 390, 390, 420, 428, 428, 428, 434, 435, 460, 460, 460, 485, 485, 485, 493, 500, 505, 505, 505, 565, 579, 579, 579, 579, 585, 592, 592, 592, 616, 619, 619, 619, 780, 780, 780, 833, 833, 833], "ζ = 1": [19, 19, 19, 45, 45, 45, 74, 74, 74, 101, 101, 101, 115, 115, 115, 145, 145, 145, 159, 159, 167, 167, 167, 194, 194, 194, 200, 200, 200, 201, 201, 250, 250, 251, 253, 253, 253, 270, 270, 270, 290, 294, 294, 294, 348, 348, 348, 371, 371, 371, 416, 423, 423, 423, 429, 429, 429, 447, 447, 459, 459, 459, 484, 499, 499, 499, 553, 553, 553, 570, 570, 570, 588, 588, 588, 604, 604, 604, 607, 607, 632, 773, 773, 821, 821, 821, 843]}}, "density_of_states": {"bin_width_cm-1": 50, "percent_of_modes": [4, 7, 12, 11, 7, 6, 4, 7, 8, 8, 4, 9, 6, 0, 0, 2, 5]}, "mean_frequency_cm-1": 351, "mean_frequency_by_element_cm-1": {"Ca": 172, "Ta": 165, "O": 447}, "debye_temperature_of_the_mean_frequency_K": 673, "widest_gap_cm-1": 93, "branch_groups": [{"branches": 81, "range_cm-1": [0, 649], "kinetic_energy_percent": {"O": 63, "Ta": 22, "Ca": 15}}, {"branches": 6, "range_cm-1": [742, 843], "kinetic_energy_percent": {"O": 97}}], "zero_point_energy_meV_per_atom": 65.3, "vibrational_free_energy_meV_per_atom": {"50 K": 65, "100 K": 63, "200 K": 52, "298 K": 33, "600 K": -59, "1000 K": -238}, "vibrational_entropy_J_per_K_mol_atoms": {"50 K": 2.3, "100 K": 6.4, "200 K": 14.6, "298 K": 21.5, "600 K": 36.5, "1000 K": 48.6}, "isochoric_heat_capacity_J_per_K_mol_atoms": {"50 K": 3.8, "100 K": 8.5, "200 K": 15.3, "298 K": 19.1, "600 K": 23.1, "1000 K": 24.2}, "isochoric_specific_heat_at_298_K_J_per_g_K": 0.358, "mean_on_site_force_constant_N_per_m": {"Ca": 88, "Ta": 489, "O": 223}, "rms_displacement_along_one_axis_at_298_K_Å": {"Ca": 0.122, "Ta": 0.095, "O": 0.098}, "rms_displacement_along_one_axis_at_0_K_Å": {"Ca": 0.056, "Ta": 0.032, "O": 0.057}}, "structure": {"cell": {"a": 9.258}, "sites": [["Ca", "8c", 0.1408, 0.1408, 0.1408], ["Ta", "12e", 0.167, 0.5, 0], ["O", "2a", 0, 0, 0], ["O", "12d", 0.3621, 0, 0], ["O", "24f", 0.0239, 0.2866, 0.3278]], "relaxed_in": "r²SCAN", "starting_structure": "a calculated one from the Alexandria database"}, "ground_state": {"method": "r²SCAN", "program": "dft", "energy_above_hull_meV_per_atom": 117, "magnetic_order": "none"}, "notes_on_the_results": {"notes": ["For the interpolation, each force constant, apart from the dipoles' part, which is summed by Ewald's method, is shared among its pair's periodic images, with weights that fall as the seventh power of their distance, and the shares are then adjusted to meet Born and Huang's conditions of rotational invariance and zero stress. That leaves the modes at the superlattice's own wavevectors as they were calculated.", "Calculated apart, the lowest mode is 13 cm⁻¹ at q = (1/4, 0, 0), where the interpolation gives 10. Wavevectors q are in the reciprocal axes of the conventional cell.", "The optical frequencies at Γ are without the shift of the longitudinal modes, which takes none above the highest.", "The zone's boundary is listed only where a wave doubles the cell. The softest mode there has 86% of its kinetic energy on Ta. Ta moves furthest.", "The dispersion's lines are in the reciprocal axes of the conventional cell, and run from Γ up to the wave that doubles the primitive cell. A point with * is interpolated, which is least sure for the lowest branches, and can make a real mode imaginary, or an imaginary one real. At ζ = 0 the longitudinal modes have their shift for that direction."]}, "run_times": {"this_property": ["r²SCAN single point, 2 runs (29 atoms): 27 s (32 k-points) and 73 s (72 k-points) on 4 vCPUs (AMD EPYC).", "r²SCAN single point, 92 runs: from 14 s (29 atoms, 32 k-points) to 9.0 min (232 atoms, 9 k-points) on 16 vCPUs (AMD EPYC), summing to 2.7 h.", "r²SCAN DFPT permittivity and Born charges with their ground state (29 atoms, 3×3×3 k-mesh, further k-points of its own for the field's response): 31 s on 16 vCPUs (AMD EPYC).", "phonopy, phonon spectrum and thermal properties from given force constants (29 atoms): 6 s on 4 vCPUs (AMD EPYC).", "phonopy, phonon spectrum and thermal properties from given force constants (29 atoms): 36 s on 1 vCPU (Intel Xeon).", "phonopy, phonon density of states from given force constants (29 atoms): 5 s on 1 vCPU (Intel Xeon).", "phonopy, phonon dispersion from given force constants (29 atoms): 1 s on 1 vCPU (Intel Xeon).", "Together these used 44 vCPU-hours."]}}